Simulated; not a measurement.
{"formula": "LaCoRhAs2", "space_group": "P4/nmm", "property": "plasma frequency and Fermi velocity", "method": {"name": "r²SCAN", "program": "The DFT code and BoltzTraP2 26.3.1", "known_error": "In our tests on 28 metals, its plasma frequencies missed the measured ones by 13% in the median and were mostly too high, most of all in the magnets Fe and FeSn, at 1.7 and 2.6 times the measured."}, "notes": ["BoltzTraP2 interpolated the bands from 126 irreducible k-points. The sums over the Fermi surface are at 300 K, without spin–orbit coupling. The plasma frequency is Drude's, unscreened. All electrons are taken to have one mean free path λ, which isn't calculated. Correlations that make electrons heavier are left out.", "The remaining notes are on the crystal's structure and ground state.", "r²SCAN puts the magnetic metals Cr, Fe and Co too low in energy beside many of their compounds, so one that has been made can seem unstable, most of all where that element is among its competing phases."], "structure": {"origin_choice": 2, "cell": {"a": 4.241, "c": 9.635}, "sites": [["La", "2c", 0.25, 0.25, 0.2592], ["Co", "2c", 0.25, 0.25, 0.6071], ["Rh", "2a", 0.75, 0.25, 0], ["As", "2b", 0.75, 0.25, 0.5], ["As", "2c", 0.25, 0.25, 0.8521]], "relaxed_in": "r²SCAN", "starting_structure": "a guess, made by putting other elements into another crystal's structure, and relaxing or resizing it with learned potentials"}, "values": {"plasma_frequency_eV": 3.05, "rms_fermi_velocity_1e5_m_per_s": 3.68, "resistivity_times_mean_free_path_1e-16_ohm_m2": 20.9, "lowest_plasma_frequency_eV": 2.23, "highest_plasma_frequency_eV": 3.39, "resistivity_times_mean_free_path_along_best_axis_1e-16_ohm_m2": 17.1, "resistivity_times_mean_free_path_along_worst_axis_1e-16_ohm_m2": 37.6}, "ground_state": {"method": "r²SCAN", "program": "dft", "energy_above_hull_meV_per_atom": 30, "magnetic_order": "none"}, "notes_on_the_results": {"notes": ["The plasma frequency is 3.39 eV in the ab plane and 2.23 along c, with a root mean square of 3.05. On their own k-mesh, these sums have 0.46 states per eV and atom at the Fermi level.", "The resistivity times λ is 17.1 × 10⁻¹⁶ Ω m² in the ab plane and 37.6 along c, with a harmonic mean of 20.9."]}, "run_times": {"this_property": ["r²SCAN single point with band energies (10 atoms, 256 k-points, bands at 56 k-points): 11 s on 4 vCPUs (AMD EPYC).", "r²SCAN single point with band energies, 2 runs (10 atoms, 256 k-points): 11 s (bands at 126 k-points) and 16 s (bands at 320 k-points) on 16 vCPUs (AMD EPYC).", "BoltzTraP2, band interpolation and Boltzmann transport, 2 runs (10 atoms, 6 bands): 3 s (126 irreducible k-points) and 4 s (56 irreducible k-points) on 4 vCPUs (AMD EPYC).", "Together these used 8.4 vCPU-minutes."]}}